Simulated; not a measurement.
{"formula": "ZnMn3Nb2O9", "space_group": "P3c1", "property": "refractive index and optical absorption", "method": {"name": "r²SCAN+U by independent particles, moved to HSE06's gap, without excitons, local fields, phonons or spin–orbit coupling", "program": "dft", "known_error": "We have no test on magnets, and in our tests on 54 other crystals with direct gaps over 1.2 eV, it missed the refractive index measured below the gap by 3% on average."}, "notes": ["In a magnet one shift for all transitions is crude, and those within an ion's own shell, which colour many such crystals, are missing.", "The onsets share the error of HSE06's gap. In our tests on 44 magnetic insulators of 3d metals, HSE06 missed the measured gap, mostly an edge of absorption, by 0.7 eV on average, and was usually too wide.", "The remaining notes are on the crystal's structure and ground state.", "In our tests on oxides of divalent Mn or Ni, the gap in r²SCAN with a U was mostly too narrow, by up to 1.8 eV.", "r²SCAN+U can choose the wrong magnetic order, or give one to a crystal that really has none."], "values": {"refractive_index_at_long_wavelengths": 2.17, "electronic_permittivity": 4.69, "refractive_index_at_589_nm": 2.24, "refractive_index_at_589_nm_by_polarisation": {"across c": 2.28, "along c": 2.16}, "birefringence_at_long_wavelengths": 0.108, "birefringence_at_589_nm": 0.123, "abbe_number": 20, "onset_of_direct_absorption_at_1_per_μm_eV": 3.45, "onset_above_band_gap_eV": 0.21, "onset_of_direct_absorption_at_10_per_μm_eV": 4.08, "direct_absorption_at_589_nm_per_μm": 0, "efficiency_of_an_ideal_solar_cell_0.5_μm_thick_by_direct_absorption_percent": 1.5}, "structure": {"cell": {"a": 5.281, "c": 14.339}, "sites": [["Zn", "2a", 0, 0, 0], ["Mn", "2a", 0, 0, 0.2178], ["Mn", "2b", "1/3", "2/3", 0.1849], ["Mn", "2b", "1/3", "2/3", 0.4019], ["Nb", "2c", "2/3", "1/3", 0.0611], ["Nb", "2c", "2/3", "1/3", 0.3452], ["O", "6d", 0.0035, 0.3605, 0.289], ["O", "6d", 0.329, 0.0225, 0.6167], ["O", "6d", 0.3786, 0.0575, 0.9533]], "relaxed_in": "r²SCAN+U (U = 1.7 eV on Mn)", "starting_structure": "a calculated one from the Materials Project"}, "ground_state": {"method": "r²SCAN+U", "program": "dft", "energy_above_hull_meV_per_atom": 11, "magnetic_order": "ferrimagnetic"}, "notes_on_the_results": {"notes": ["Every transition is moved up by 0.98 eV, which makes the least direct gap 3.23 eV, as in HSE06. That is also its band gap.", "The transition across r²SCAN+U's least direct gap, at Γ, is weak: its Kane energy 2|p|²/m is 0.09 eV, as a mean over polarisations (0.14 across c and 0.00 along c). That is summed over the 2 transitions within about 0.03 eV of the lowest. The first transition at that point whose mean Kane energy is 1 eV or more lies 1.42 eV higher.", "Some polarisation reaches 1 per μm at 3.34 eV, and at 3.84 eV all of them do, a spread of 0.50 eV. By axis, it is first reached at 3.34 eV across c and 3.84 eV along c. In between, the strongest absorption falls back to 1.9 per μm, at 3.77 eV.", "Up to 10 eV, the mean ε₂, smoothed by 0.1 eV, has a peak of 4.7 at 4.6 eV."]}, "run_times": {"this_property": ["HSE06 single point with band energies (30 atoms, 36 k-points, bands at 5 k-points, spin-polarised): 3.5 min on 16 vCPUs (AMD EPYC).", "r²SCAN+U single point with independent-particle optics (30 atoms, 144 k-points, 272 bands, k·p interpolation between the k-points, spin-polarised): 2.4 min on 16 vCPUs (AMD EPYC).", "r²SCAN+U single point with independent-particle optics (30 atoms, 144 k-points, 1 k-point for the optics, 91 empty bands, spin-polarised): 73 s on 16 vCPUs (AMD EPYC).", "Together these used 1.9 vCPU-hours."]}}